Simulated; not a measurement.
{"formula": "ScFeRh14", "space_group": "P4/mmm", "property": "magnetic ground state among collinear orders", "method": {"name": "r²SCAN", "program": "dft", "known_error": "On metals of V to Ni other than oxides and halides in our tests, it told rightly whether a magnet has a net moment or is an antiferromagnet in 82 of 96, made strong magnets' net moments 14% too large on average, and gave moments to 13 of 22 that have no magnetic order. Its competing phases and elements may have used any of our builds. Put on one zero, their energies agreed within 0.13 meV per atom in nine of ten, but about one magnetic run in fifty ended in another state."}, "notes": ["The moments are spins alone, and a site's is that within a sphere whose radius is about 0.4 of its atom's shortest bond.", "A label such as Rh2 counts that element's sites, in the structure's order.", "r²SCAN puts the magnetic metals Cr, Fe and Co too low in energy beside many of their compounds, so one that has been made can seem unstable, most of all where that element is among its competing phases.", "Plain r²SCAN's moments in the antiferromagnetic metals that we tested were about right where the measured ones are large, but 1 to 2 μB too high where those are about 2 μB or less. Plain r²SCAN also gives moments, small or large, to many metals that have no magnetic order."], "caution": "Some of these results are doubtful; see the notes after them.", "values": {"magnetic_order": "antiferromagnetic", "kind_of_order_is_decided_in_this_method": true, "net_moment_μB_per_formula_unit": 0.0, "site_moments_μB": {"Fe": [3.43, -3.43], "Rh2": [0.06, -0.06], "Rh5": [0.07, -0.07]}, "list_of_orders": [{"order": "the ground state's order (spins opposed in all of the Fe–Fe pairs at 5.39 Å and none at 7.68 Å)", "energy_meV_per_magnetic_atom": -70}, {"order": "spins opposed in all of the Fe–Fe pairs at 5.39 Å and all at 7.68 Å", "energy_meV_per_magnetic_atom": -28}, {"order": "spins opposed in half of the Fe–Fe pairs at 5.39 Å and all at 7.68 Å", "energy_meV_per_magnetic_atom": -17.5}, {"order": "spins opposed in half of the Fe–Fe pairs at 5.39 Å and none at 7.68 Å", "energy_meV_per_magnetic_atom": -13.4}, {"order": "parallel spins", "energy_meV_per_magnetic_atom": 0}]}, "structure": {"cell": {"a": 5.386, "c": 7.687}, "sites": [["Sc", "1a", 0, 0, 0], ["Fe", "1c", 0.5, 0.5, 0], ["Rh", "1b", 0, 0, 0.5], ["Rh", "1d", 0.5, 0.5, 0.5], ["Rh", "2e", 0, 0.5, 0.5], ["Rh", "2f", 0, 0.5, 0], ["Rh", "8r", 0.2529, 0.2529, 0.2542]], "relaxed_in": "r²SCAN", "starting_structure": "a calculated one from the Alexandria database"}, "ground_state": {"method": "r²SCAN", "program": "dft", "energy_above_hull_meV_per_atom": 45}, "notes_on_the_results": {"notes": ["By their coarse meshes of k-points, the list's energies can be several meV off.", "Spins are opposed in all of the Fe–Fe pairs at 5.39 Å and in none at 7.62 Å. The spins form alternating (110) layers, 3.8 Å apart.", "This is the lowest state found from eight collinear starts. The list's distances and energies, per Fe, are from rougher runs with fewer k-points, on the structure relaxed from parallel spins. With the two compared states relaxed and with the full k-points, this state lies 72 meV per Fe below parallel spins. The list leaves out further states, from +5.5 up."]}}